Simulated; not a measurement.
{"formula": "FeP2", "space_group": "Pnnm", "property": "point defect", "of": {"defect": "C on P's site"}, "method": {"name": "HSE06 supercell at one k-point, with the atoms held where r²SCAN left them after a search in PBEsol, and corrected for its size", "program": "VASP 6.6.1, with our DFT code for the band gap and the permittivities, and pydefect 0.10.1 for the correction"}, "notes": ["Charges from +3 to −1 were calculated, in a supercell of 72 atoms whose images lie 9.9 Å apart. There, at one mean-value k-point, away from Γ, VASP relaxed 19 defect structures with PBEsol, and then, with r²SCAN, the best at each charge that the defect held. A relaxation stops, often at its first step in the second functional, once it is predicted to gain under 4 meV more in the first or 8 meV in the second, and that gain is counted. One that runs out of steps may have up to 50 meV left. The size correction (after Kumagai and Oba) uses a static permittivity of 27 to 37 by axis."], "caution": "Some of these results are doubtful; see the notes after them.", "values": {}, "structure": {"cell": {"a": 4.928, "b": 5.633, "c": 2.718}, "sites": [["Fe", "2a", 0, 0, 0], ["P", "4g", 0.1713, 0.3692, 0]], "relaxed_in": "r²SCAN", "starting_structure": "a calculated one from the Materials Project"}, "ground_state": {"method": "r²SCAN", "program": "our DFT code", "energy_above_hull_meV_per_atom": 0, "magnetic_order": "none"}, "notes_on_the_results": {"notes": ["VASP then ran HSE06 on five of the defect's structures and on the perfect cell, with the atoms held. Those are the states that were stable in r²SCAN or might become so, and the hybrid hasn't tested any other charge. The valence-band top is the perfect cell's highest level, moved by r²SCAN's step from its k-point to the true top, and the gap of 1.6 eV is HSE06's by our DFT code.", "Its levels in HSE06 aren't settled, since not every run finished soundly.", "Counting from the valence-band top, the study from r²SCAN's energies, in the same gap, has (+2/0) at 0.77 eV; (0/−1) at 0.96 eV.", "These further numbers aren't settled. By HSE06's own states, at +2, +1, 0 and −1, (+2/+1) lies 0.35 eV above the valence-band top, (+1/0) lies 0.10 eV below the conduction-band bottom and (0/−1) lies 0.73 eV inside the conduction band.", "The remaining notes are on the crystal's structure and ground state.", "At its size, the gap in r²SCAN is typically 20 to 40% too narrow, by our tests, and can be under half the real one."], "on_the_method": {"known_error": "Only two deep acceptors' levels were checked, which were 0.06 and 0.13 eV deeper than measured."}}, "run_times": {"this_property": ["Our DFT code, r²SCAN single point (6 atoms, 108 k-points): 5 s on 4 vCPUs (AMD EPYC).", "Our DFT code, HSE06 single point with band energies (6 atoms, 250 k-points, bands at 5 k-points): 66 s on 16 vCPUs (AMD EPYC).", "Our DFT code, r²SCAN single point with band energies (6 atoms, 270 k-points, bands at 4 k-points): 5 s on 4 vCPUs (AMD EPYC).", "Our DFT code, r²SCAN DFPT Γ-point phonons, permittivity and Born charges with their ground state (6 atoms, 320 k-points, further k-points of its own for the field's response): 24 s on 16 vCPUs (AMD EPYC).", "pydefect, finite-size charge corrections, 41 runs: 2 to 5 s each on 4 vCPUs, summing to 2.0 min.", "Its runs, timed or not, include those on the perfect crystal, and the semilocal search for the defect's structures."]}}